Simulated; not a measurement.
{"formula": "Zr3GaCN", "space_group": "P-3m1", "property": "optical response and colour of a metal", "method": {"name": "r²SCAN", "program": "dft", "known_error": "In our tests on 21 metals, its reflectance near 633 nm missed the measured one by 4 percentage points in the median, but by 19 to 28 in copper, TiN and AuAl₂, and in an earlier test by 38 in VN."}, "notes": ["The spectrum is that of independent particles, without local fields or spin–orbit coupling. The free electrons' damping isn't calculated, but taken as 0.1 eV. The transitions between bands are smeared by 0.1 eV, and their lifetimes, which would smooth peaks and dips, are left out.", "A reflectance is a flat surface's at normal incidence, and the colour is that of its mirror reflection in daylight. They and ε are means over polarisations. The film is free-standing and has that mean ε, and the sunlight is AM1.5G. The sphere is far smaller than the wavelength, and a value for a range is a mean over photon energy.", "The lowest plasmon is taken as the first energy at which ε₁ rises through zero with an ε₂ under 2, or under 5 if that zero is sharp. The strongest peak of energy loss can lie far higher. Over 8 eV ε₁ often grazes zero, so the plasmon can be many eV wide, and another zero could have counted. Its energy hasn't been tested against measurement."], "structure": {"cell": {"a": 3.305, "c": 19.32}, "sites": [["Zr", "1a", 0, 0, 0], ["Zr", "1b", 0, 0, 0.5], ["Zr", "2d", "1/3", "2/3", 0.1328], ["Zr", "2d", "1/3", "2/3", 0.365], ["Ga", "2c", 0, 0, 0.247], ["C", "2d", "1/3", "2/3", 0.5735], ["N", "2d", "1/3", "2/3", 0.9327]], "relaxed_in": "r²SCAN", "starting_structure": "a calculated one from the Open Quantum Materials Database"}, "values": {"unscreened_plasma_energy_of_free_electrons_eV": 2.97, "least_unscreened_plasma_energy_over_polarisations_eV": 1.89, "polarisation_of_plasmon_and_onset": "across c", "lowest_plasmon_eV": 15.46, "interband_onset_eV": null, "reflectance_percent": {"450 nm": 50, "550 nm": 55, "633 nm": 53, "650 nm": 53}, "permittivity_at_633_nm": {"ε1": 1.1, "ε2": 20}, "interband_ε2": {"0.5 eV": 57, "0.75 eV": 41, "1 eV": 36, "1.25 eV": 26, "1.5 eV": 24, "2 eV": 19, "3 eV": 11, "5 eV": 7.9}, "colour_CIELAB": {"L*": 78, "a*": -4, "b*": 4, "C*": 5}, "sunlight_absorbed_by_an_opaque_piece_percent": 44, "daylight_through_a_10_nm_film_percent": 23, "width_of_hyperbolic_range_eV": 0.0, "absorption_of_a_small_sphere_in_water_um2_per_um3": {"400 to 700 nm": 17, "700 to 1350 nm": 5.2}, "mean_interband_ε2_from_800_to_2500_nm": 35}, "ground_state": {"method": "r²SCAN", "program": "dft", "energy_above_hull_meV_per_atom": 74, "magnetic_order": "none"}, "notes_on_the_results": {"notes": ["The free electrons' plasma energy is 2.97 eV (3.4 across c and 1.9 along c). The plasmon is given for light polarised across c, where the crystal conducts best. That polarisation's ε₁ first rises through zero at 0.77 eV, but with an ε₂ of 44 that is too damped to count as a plasmon. The lowest zero that is sharp, or has little loss, is the plasmon at 15.46 eV.", "For light polarised across c, the ε₂ of the transitions between bands is already over 1 at 0.3 eV, the lowest energy that is looked at, so no onset is given. A clear window, in which it stays under 1 just above the plasmon, is looked for only where the plasmon lies under 5 eV.", "At 633 nm, by axis, ε is −0.52 + 19i across c and 4.4 + 22i along c.", "The absorption of a small sphere of it in water has no strong, clear peak between 0.5 and 5 eV, but rises to 49 μm² per μm³ by 5 eV. The sphere's plasmon needs ε₁ near −3.5 and a small ε₂.", "From 0.88 eV to 1.46 eV, ε₁ is negative for one polarisation and positive for another, and that is the widest of several such stretches. But to count as hyperbolic it has to be larger in size than ε₂ in both, and no such range is 0.05 eV wide. Within that stretch it comes nearest at 1.20 eV, where ε is −6.2 + 30i across c and 7.7 + 24i along c."]}, "run_times": {"this_property": ["r²SCAN single point with independent-particle optics (12 atoms, 441 k-points, 145 bands, k·p interpolation between the k-points): 87 s on 4 vCPUs (AMD EPYC)."]}}